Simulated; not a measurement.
{"formula": "LaSb2P", "space_group": "Pm", "property": "Mössbauer parameters", "of": {"nucleus": "121Sb"}, "method": {"name": "r²SCAN+rVV10", "program": "dft", "known_error": "These runs use's own PAW data, which differ from the ground state's."}, "notes": ["The parameters are for atoms at rest. Velocities are for the γ ray of 37.13 keV. The coupling is eQVzz, for the ground level's tabulated quadrupole moment Q of −543 mb (Stone, IAEA, INDC(NDS)-0833, 2021). A site's number counts its element's sites in the structure's order.", "Spin–orbit coupling is left out, which can move the gradients at and beside Sb. In our tests it moved some heavy elements' by next to nothing, and Bi's in Bi₂Se₃ by over half."], "caution": "The crystal's structure or ground state is in some doubt; see the notes after the results.", "structure": {"cell": {"a": 4.311, "b": 4.329, "c": 6.275, "beta": 109.99}, "sites": [["La", "1a", 0, 0, 0], ["Sb", "1a", 0.2962, 0, 0.5638], ["Sb", "1b", 0.8275, 0.5, 0.5101], ["P", "1b", 0.5514, 0.5, 0.0885]], "relaxed_in": "r²SCAN+rVV10", "starting_structure": "a calculated one from the Alexandria database"}, "values": {"sites": {"Sb1": {"isomer_shift_mm_per_s": -0.92, "quadrupole_coupling_mm_per_s": 18.68, "Vzz_1e21_V_per_m2": -42.6, "asymmetry": 0.33, "Vzz_axis": "at 86° to its shortest bond (to Sb)"}, "Sb2": {"isomer_shift_mm_per_s": -1.54, "quadrupole_coupling_mm_per_s": 5.82, "Vzz_1e21_V_per_m2": -13.3, "asymmetry": 0.28, "Vzz_axis": "along c"}}, "mean_isomer_shift_mm_per_s": -1.23}, "ground_state": {"method": "r²SCAN+rVV10", "program": "dft", "energy_above_hull_meV_per_atom": 61, "magnetic_order": "none"}, "notes_on_the_results": {"notes": ["By Löwdin's projections in the DFT code, Sb1's valence shell holds 1.66 s and 3.48 p electrons, of which the p orbital along the axis of Vzz holds 1.42 electrons, and the two across it 1.03 each on average; Sb2's valence shell holds 1.66 s and 3.07 p electrons, of which the p orbital along the axis of Vzz holds 1.08 electrons, and the two across it 1.00 each on average. These counts move charge from anions to cations, so they compare only between sites with like neighbours, and to about 0.03 electron. In our tests such counts followed large changes of a gradient, but not always those of about 10%. In a few test crystals an s electron was worth about −19 mm/s of shift, and a p electron +1.", "The isomer shift is against InSb, from the density at the nucleus by a straight line that is fitted to the measured shifts of 16 sites. How well it ranks similar crystals hasn't been tested.", "The remaining notes are on the crystal's structure and ground state.", "The ground state's bands, in r²SCAN+rVV10, touch or overlap only slightly, and that functional can close a real gap."]}, "run_times": {"this_property": ["r²SCAN+rVV10 single point with electric field gradients (4 atoms, 9,044 k-points): 53 s on 16 vCPUs (Intel Xeon).", "r²SCAN+rVV10 single point with electric field gradients on a coarser k-mesh as a check (4 atoms, 3,528 k-points): 4.8 min on 4 vCPUs (Intel Xeon).", "r²SCAN+rVV10 single point (4 atoms, 1,936 k-points): 19 s on 16 vCPUs (AMD EPYC).", "Together these used 38 vCPU-minutes."]}}